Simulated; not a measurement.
{"formula": "BaCaTa2O7", "space_group": "Immm", "property": "Seebeck coefficient against doping and temperature", "of": {"carriers": "electrons"}, "method": {"name": "Boltzmann equation at a constant relaxation time, on HSE06's bands with spin–orbit coupling, as our own script fitted them to its levels and r²SCAN's", "program": "The DFT code and BoltzTraP2 26.3.1", "known_error": "In our only tests with gaps over 1 eV in r²SCAN, on three oxides and TiCoSb, whose gaps reach 2.2 eV, it fell short of all 14 measured coefficients, typically by a third. Our checks add no k-points between the lines that a note describes, so a value can occasionally be off by several times what they show, above all where many bands cross near an edge, as in a supercell."}, "notes": ["Each mass is that of one parabolic band with as many electrons and the same conductivity or Seebeck coefficient.", "While one sign of carrier conducts, the coefficient depends on how the relaxation time changes with energy, and not on its length. The second set of values has scattering in proportion to the density of states, which in doped crystals missed measurements by more, nearly always falling short, and sometimes had the wrong sign.", "The highest power factor is sought among the dopings of 10¹⁷ to 10²¹ per cm³ that give the coefficient the carriers' own sign, and leave the Fermi level within 0.5 eV of the gap.", "Doping only moves the Fermi level in the static crystal's bands, which is crude at 10²¹ per cm³. Phonon drag and polarons are left out, and whether the crystal can be so doped or so heated isn't calculated.", "The remaining notes are on the crystal's structure and ground state.", "The gap in r²SCAN is typically 20 to 30% too narrow, by our tests."], "caution": "Some of these results are doubtful; see the notes after them.", "structure": {"cell": {"a": 3.967, "b": 7.741, "c": 20.136}, "sites": [["Ba", "4i", 0, 0, 0.2404], ["Ca", "2a", 0, 0, 0], ["Ca", "2d", 0.5, 0, 0.5], ["Ta", "8l", 0, 0.2514, 0.3998], ["O", "4h", 0, 0.1864, 0.5], ["O", "4i", 0, 0, 0.3824], ["O", "4j", 0.5, 0, 0.0709], ["O", "8l", 0, 0.2441, 0.087], ["O", "8l", 0, 0.3029, 0.3094]], "relaxed_in": "r²SCAN", "starting_structure": "a guess, made by putting other elements into another crystal's structure, and relaxing or resizing it with learned potentials"}, "values": {"net_doping_per_cm3": [1e+18, 1e+19, 1e+20, 1e+21], "seebeck_coefficient_microvolt_per_K": {"300 K": [-496, -299, -117, -23], "600 K": [-579, -382, -192, -45], "900 K": [-627, -429, -235, -66]}, "seebeck_coefficient_with_scattering_by_density_of_states_microvolt_per_K": {"300 K": [-480, -281, -82, -19], "600 K": [-542, -344, -153, -38], "900 K": [-591, -393, -202, -56]}, "seebeck_coefficient_by_axis_microvolt_per_K": {"a": {"300 K": [-497, -300, -118, -23], "600 K": [-581, -383, -194, -46], "900 K": [-629, -431, -237, -67]}, "b": {"300 K": [-496, -298, -116, -22], "600 K": [-578, -380, -190, -44], "900 K": [-626, -428, -234, -65]}, "c": {"300 K": [null, null, null, null], "600 K": [null, null, null, null], "900 K": [null, null, null, null]}}, "conductivity_over_relaxation_time_1e18_per_ohm_m_s": {"300 K": [0.05, 0.5, 4.9, 44], "600 K": [0.049, 0.49, 4.8, 43], "900 K": [0.048, 0.48, 4.7, 43]}, "conductivity_over_relaxation_time_by_axis_1e18_per_ohm_m_s": {"a": {"300 K": [0.071, 0.71, 7.1, 65], "600 K": [0.07, 0.7, 7.0, 64], "900 K": [0.069, 0.69, 6.8, 64]}, "b": {"300 K": [0.079, 0.79, 7.7, 67], "600 K": [0.076, 0.76, 7.5, 66], "900 K": [0.074, 0.74, 7.3, 65]}, "c": {"300 K": [null, null, null, null], "600 K": [null, null, null, null], "900 K": [null, null, null, null]}}, "fermi_level_above_the_conduction_band_bottom_eV": {"300 K": [-0.1, -0.03, 0.06, 0.35], "600 K": [-0.23, -0.11, 0.03, 0.35], "900 K": [-0.39, -0.21, -0.01, 0.35]}, "conductivity_mass_in_electron_masses": {"300 K": [0.56, 0.56, 0.57, 0.64], "600 K": [0.58, 0.58, 0.58, 0.65], "900 K": [0.59, 0.59, 0.6, 0.66]}, "seebeck_mass_in_electron_masses": {"300 K": [1.0, 1.0, 0.94, 0.75], "600 K": [0.97, 0.97, 0.97, 0.76], "900 K": [0.94, 0.94, 0.93, 0.75]}, "highest_power_factor_over_relaxation_time_1e10_W_per_m_K2_s": {"300 K": 6.9, "600 K": 19, "900 K": 31}, "doping_at_that_power_factor_per_cm3": {"300 K": 6e+19, "600 K": 2e+20, "900 K": 3e+20}, "seebeck_coefficient_at_that_power_factor_microvolt_per_K": {"300 K": -148, "600 K": -140, "900 K": -157}, "gap_of_these_bands_eV": 3.85}, "ground_state": {"method": "r²SCAN", "program": "dft", "energy_above_hull_meV_per_atom": 0, "magnetic_order": "none"}, "notes_on_the_results": {"notes": ["The bands are r²SCAN's, corrected by a fit to HSE06's own levels at 36 k-points. Near the edges the fit misses a point that is left out of it by about 2 meV, on average.", "The bands have a gap of 3.85 eV, against a gap of 2.83 eV in r²SCAN with spin–orbit coupling.", "Within 0.3 eV of their bottom, the conduction bands have minima at the zone-boundary point k = (0, 0, 1) (one valley) and at the zone-boundary point k = (0, 0, 1) (one valley, 0.10 eV higher). Here k is in the reciprocal axes of the conventional cell. Valleys with a barrier of under 15 meV between them count as one. Where two bands cross, the interpolation can make the crossing look like a valley.", "The sums count the calculated bands' states within 1.2 eV of the band edges, with BoltzTraP2's limit on the Fermi function's argument (fd._FD_XMAX) set to 60. For the second set, our script finds the mean squared velocity at each energy in bins of 0.005 meV, on up to eight randomly shifted k-meshes.", "BoltzTraP2 interpolated the bands from 470 k-points that symmetry leaves distinct, and misses further points near the edges by about 1 meV. The crystal's lattice planes lie up to 10.1 Å apart, so each k-point near a band edge was put on a line of 16 across the zone, at right angles to those planes. As a check, the sums were repeated with lines of half as many, and with a Fourier series that is smoother from one line to the next, each time with other random shifts. That changes the given tables of Seebeck coefficients and conductivities by 2% or less, with a coefficient's size taken as at least 86 μV/K and at most 500. The values along an axis are null wherever it conducts under 2% as well as the best, since the fit's errors of a few meV can exceed the bands' own dispersion along it.", "The values without an axis are for grains of all orientations side by side. It can conduct under 5% as well along c as it does at best, so the coefficient there is of little use."]}, "run_times": {"this_property": ["r²SCAN+SOC single point with band energies, 5 runs (22 atoms, 36 k-points): from 18 s (bands at 6 k-points) to 58 s (bands at 65 k-points) on 16 vCPUs (AMD EPYC), summing to 3.3 min.", "Gaussian-process model of a hybrid's correction to the bands, 3 runs: 1 to 2 s each on 4 vCPUs (AMD EPYC), summing to 5 s.", "HSE06+SOC single point with band energies, 3 runs (22 atoms, 15 k-points, light settings): from 76 s (bands at 9 k-points) to 85 s (bands at 12 k-points) on 32 vCPUs, summing to 4.1 min.", "r²SCAN+SOC single point with band energies, 4 runs (22 atoms, 36 k-points, bands at 80 k-points): 2.0 to 3.0 min each on 16 vCPUs (Intel Xeon), summing to 10 min.", "BoltzTraP2, band interpolation and Boltzmann transport, 3 runs (22 atoms, 16 bands): from 21 s (256 irreducible k-points) to 25 s (470 irreducible k-points) on 4 vCPUs (AMD EPYC), summing to 70 s.", "BoltzTraP2, band interpolation and search for valleys (22 atoms, 16 bands, 156 irreducible k-points): 4 s on 4 vCPUs (AMD EPYC).", "Together these used 5.9 vCPU-hours."]}}